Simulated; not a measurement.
{"formula": "Cs3La2NpSe6", "space_group": "C2/m", "property": "Bader charges", "method": {"name": "r²SCAN+rVV10, with Bader's analysis of the density", "program": "our DFT code", "known_error": "In our tests on over 100 crystals, our DFT code's and VASP's mean charges of an element differed by 0.01 e in the median, and by about 0.3 e at most, in perchlorates, where our DFT code's match a calculation with all the electrons."}, "notes": ["A Bader charge is not an oxidation state: in a salt it's usually smaller, and in an alloy it also counts how the atoms share the space.", "Our own script averages the atoms' charges, and gives any maximum of the density on a bond between two like atoms of a non-metal or metalloid to those atoms.", "The values leave out spin–orbit coupling.", "The remaining notes are on the crystal's structure and ground state.", "A partly filled 5f shell has several states in r²SCAN, and a calculation can end in one that is up to 0.1 eV per atom above the lowest, with another gap and another ranking of the magnetic orders.", "The ground state's moments on neptunium are the spins alone, without the orbital moments that spin–orbit coupling brings. The real moments on neptunium, and their order, may be quite different, or they may vanish.", "r²SCAN puts the filled 5f levels of neptunium too high and the empty ones too low, so the real gap may be much wider than r²SCAN's.", "With spin–orbit coupling a gap in r²SCAN+rVV10 is usually too narrow, so it needn't be nearer the real one than the gap without.", "r²SCAN+rVV10 can choose the wrong magnetic order, or give one to a crystal that really has none."], "caution": "The crystal's structure or ground state is in some doubt; see the notes after the results.", "structure": {"cell": {"a": 7.653, "b": 13.255, "c": 8.703, "beta": 107.02}, "sites": [["Cs", "2a", 0, 0, 0], ["Cs", "4g", 0, 0.3319, 0], ["La", "4h", 0, 0.1664, 0.5], ["Np", "2d", 0, 0.5, 0.5], ["Se", "4i", 0.2362, 0, 0.6928], ["Se", "8j", 0.2281, 0.3361, 0.692]], "relaxed_in": "r²SCAN+rVV10", "starting_structure": "a calculated one from the Alexandria database"}, "values": {"mean_charges_e": {"Cs": 0.77, "La": 1.85, "Np": 1.82, "Se": -1.31}, "mean_basin_volumes_Å3": {"Cs": 38.8, "La": 22.5, "Np": 22.8, "Se": 39.6}}, "ground_state": {"method": "r²SCAN+rVV10", "program": "our DFT code", "energy_above_hull_meV_per_atom": 1, "magnetic_order": "antiferromagnetic"}, "notes_on_the_results": {"notes": ["The remaining notes are on the crystal's structure and ground state.", "The ground state's band edges weren't searched for again with spin–orbit coupling, so its gap with that may be too wide."]}, "run_times": {"this_property": ["Our DFT code, r²SCAN+rVV10 single point with Bader charges (24 atoms, 64 k-points, spin-polarised): 34 min on 16 vCPUs (Intel Xeon)."]}}